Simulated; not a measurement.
{"formula": "GaAl7N8", "space_group": "Cm", "property": "a dopant's or impurity's charge states, levels and formation energy", "of": {"defect": "O on N's site", "site": ["N", "4b", 0.1471, 0.2548, 0.1709]}, "series": ["Guests on N's site in GaAl7N8 (Cm)", "O on N's site in different crystals"], "results": {"r²SCAN": {"method": {"name": "r²SCAN supercell at one k-point, searched from several starting structures in PBEsol, corrected for its size, and set against HSE06's band edges, with the energies of the states that are stable or nearly so from a larger supercell of 128 atoms", "program": "VASP 6.6.1 for the supercells and the alignment of the band edges, and our DFT code for the host's permittivities, gap in HSE06 and competing phases, with our own scripts for the search, the relaxations and the size correction", "known_error": "As it's run here, 16 levels of single donors were 0.12 eV from measured ones on average, or 39% of their mean depth. It gave no value for 4 more, which may be the harder ones. The tests of the method as it's run here weren't blind: the calculation, and our rules for which values count, were refined after results on those cases had been seen, though nothing was fitted to them. With earlier builds and no larger supercell, a blind test missed our pass mark on 20 donors, whose depths were 0.15 eV from measured ones on average (75% of the mean depth). Formation energies were checked only for 8 interstitial 3d metals in Si, and were 0.43 eV (16%) from measured ones on average, and mostly too low.", "formation_energies": "They are VASP's, all lowered by 0.04 eV, which is our DFT code's difference from it on single points at a charge of +1, each with its own elements. That is because VASP's PAW files here are lighter."}, "values": {"host_band_gap_in_HSE06_eV": 5.23, "stable_charges": null, "transition_levels": [{"charges": "+1/0", "above_valence_band_eV": null, "below_conduction_band_eV": null}, {"charges": "0/-1", "above_valence_band_eV": null, "below_conduction_band_eV": null}], "formation_energy_with_fermi_level_at_valence_band_top_eV": {"+1": -2.0, "0": null, "-1": 7.18, "-2": 13.16}, "formation_energy_with_fermi_level_in_mid_gap_eV": 0.61, "growth_for_these_energies": {"favours_the_defect": "most", "chemical_potentials_from_elements_at_0_K_eV": {"O": -4.21, "N": -1.3}, "in_equilibrium_with": ["elemental Ga", "solid GaN from the Materials Project", "solid AlN from the Materials Project", "solid Al₂O₃ from the Materials Project"]}, "unpaired_electrons": {"+1": 0, "0": 1, "-1": 0}}, "bader_charges": {"method": "Bader's partition of r²SCAN's density in our DFT code, on VASP's structures and spins, in units of e. They are usually much smaller than formal charges.", "by_the_cell's_charge": {"+1": {"guest": -1.69, "atom_that_it_replaces": -2.29, "nearest_neighbours": [{"element": "Ga", "count": 1, "mean_charge": 1.68, "in_the_perfect_crystal": 1.65}, {"element": "Al", "count": 3, "mean_charge": 2.51, "in_the_perfect_crystal": 2.5}]}, "−1": {"guest": -1.8, "atom_that_it_replaces": -2.29, "nearest_neighbours": [{"element": "Al", "count": 3, "mean_charge": 2.5, "in_the_perfect_crystal": 2.5}]}}}, "second_code": {"method": "Our DFT code repeated the stable states in r²SCAN as single points on VASP's structures and spins, with its own PAW files and its own energies of the elements. It then searched each for a lower electronic state, with the spin free and the atoms held. The structures, the band edges, any change in a larger supercell and any hydrogen-like estimate are taken from the first calculation, so those aren't checked. For a localised carrier only the closed shell at its structure was repeated, since its energy is taken from that.", "formation_energy_from_the_elements_in_mid_gap": {"VASP_eV": -2.25, "dft_eV": -2.29}, "search_by_charge": {"+1": "It found no state more than 0.05 eV lower.", "−1": "It found no state more than 0.05 eV lower."}}}, "HSE06": {"method": {"name": "HSE06 supercell at one k-point, with the atoms relaxed from where r²SCAN left them after a search in PBEsol, and corrected for its size, with r²SCAN's changes of energy in a larger supercell of 128 atoms", "program": "Our DFT code, after the semilocal runs in VASP 6.6.1, with our own scripts for the search, the relaxations and the size correction", "known_error": "As it's run here, 19 levels of single donors were 0.10 eV from measured ones on average, or 32% of their mean depth. It gave no value for 1 more, which may be the harder ones. The tests of the method as it's run here weren't blind: the calculation, and our rules for which values count, were refined after results on those cases had been seen, though nothing was fitted to them. With an earlier build of VASP, no larger supercell and the atoms held, a blind test missed our pass mark on 20 donors, whose depths were 0.13 eV from measured ones on average (59% of the mean depth)."}, "values": {"host_band_gap_eV": 5.23, "stable_charges": [1, -1], "transition_levels": [{"charges": "+1/-1", "above_valence_band_eV": 4.54, "below_conduction_band_eV": 0.69}]}}, "DD-RSH-CAM": {"method": {"name": "DD-RSH-CAM supercell at one k-point, with the atoms relaxed from where r²SCAN left them after a search in PBEsol, and corrected for its size, with r²SCAN's changes of energy in a larger supercell of 128 atoms", "program": "Our DFT code, after the semilocal runs in VASP 6.6.1, with our own scripts for the search, the relaxations and the size correction", "known_error": "As it's run here, 20 levels of single donors were 0.15 eV from measured ones on average, or 50% of their mean depth, and mostly too deep. The tests of the method as it's run here weren't blind: the calculation, and our rules for which values count, were refined after results on those cases had been seen, though nothing was fitted to them. With an earlier build of VASP, no larger supercell and the atoms held, a blind test missed our pass mark on 17 donors, whose depths were 0.19 eV from measured ones on average (79% of the mean depth)."}, "values": {"host_band_gap_eV": 5.99, "stable_charges": [1, -1], "transition_levels": [{"charges": "+1/-1", "above_valence_band_eV": 5.15, "below_conduction_band_eV": 0.83}]}}}, "formation_energy_from_the_elements_in_mid_gap": {"about": "The guest comes from its element at 0 K, and any atom that it replaces returns to its own, so no compound limits their chemical potentials. The Fermi level is in the middle of HSE06's gap, and each method has its own lowest charge there. The elements have r²SCAN's structures and magnetic orders in each method, but for weak moments and moves worth under 0.05 eV, and any change that r²SCAN found in a larger supercell is added in each. Unless it's noted otherwise, the r²SCAN and rev-vdW-DF2 values are VASP's, shifted by our DFT code's difference from it on single points in r²SCAN. The HSE06 value comes from the same code and supercells as its levels, with no dispersion forces. The rev-vdW-DF2 value comes from single points in VASP on r²SCAN's structures and spins, at each charge within 0.5 eV of the lowest in r²SCAN. HSE06's and rev-vdW-DF2's formation energies haven't been checked against measurements.", "r²SCAN": {"program": "VASP, shifted towards our DFT code", "charge": 1, "energy_eV": -2.29}, "HSE06": {"program": "our DFT code", "charge": 1, "energy_eV": -2.21, "by_charge_with_fermi_level_at_valence_band_top_eV": {"+1": -4.82, "−1": 4.25}}, "rev-vdW-DF2": {"program": "VASP, shifted towards our DFT code", "charge": 1, "energy_eV": -2.26}, "agreement": {"on_the_sign": "they agree", "spread_eV": 0.08, "spread_as_percent_of_the_mean_size": 4}}, "explaining_quantities": {"about": "These are for the first supercell, and the charges that came out stable, except those whose energy is only an estimate. Each functional relaxes from the last one's structure, and stops once it's predicted to gain under 8 meV more (16 in r²SCAN, after its first step), so distances may be a few hundredths of an Å off its own minimum, or still the last one's. One k-point can split bonds that should be equal, by as much as 6% for a soft centre in a narrow gap, and so a splitting of that size doesn't show a real distortion. A guest's move off its site may be false too. Orbitals are Kohn–Sham ones at the supercell's one k-point, which misses the band edges, and count from that functional's own valence-band top with no correction for the cell's charge, so they aren't transition levels. The nearest atoms needn't all be bonded.", "host_band_edges_on_r²SCAN's_structure_with_the_mean_potentials_aligned": {"r²SCAN": {"valence_band_top_eV": 0.0, "conduction_band_bottom_eV": 4.48}, "HSE06": {"valence_band_top_eV": -0.63, "conduction_band_bottom_eV": 4.59}}, "host_static_permittivity_in_r²SCAN_principal_values": [8.0, 8.0, 9.3], "r²SCAN": {"moments_and_shares": "within VASP's atomic spheres", "nearest_atoms_of_the_replaced_atom_Å": {"Al": [1.88, 1.88, 1.89], "Ga": [1.94]}, "by_charge": {"+1": {"is_settled": false, "no_atom_moved_in_this_functional": true, "nearest_atoms_Å": {"Al": [1.93, 1.93, 1.94], "Ga": [2.06]}, "guest_off_its_site_Å": 0.02, "largest_move_of_a_host_atom_Å": 0.1, "the_cell's_moment_μB": 0, "highest_filled_orbital": {"eV": -0.2, "percent_on_the_guest": 0}, "lowest_empty_orbital": {"eV": 4.94, "percent_on_the_guest": 9}}, "0": {"is_settled": false, "nearest_atoms_Å": {"Al": [1.82, 1.83, 1.84], "Ga": [2.46]}, "guest_off_its_site_Å": 0.47, "largest_move_of_a_host_atom_Å": 0.13, "percent_of_the_trapped_carrier_on_the_guest": 16}, "-1": {"is_settled": false, "nearest_atoms_Å": {"Al": [1.76, 1.81, 1.84], "N": [2.57]}, "guest_off_its_site_Å": 0.82, "largest_move_of_a_host_atom_Å": 0.25, "the_cell's_moment_μB": 0, "highest_filled_orbital": {"eV": 2.75, "percent_on_the_guest": 18}, "lowest_empty_orbital": {"eV": 5.31, "percent_on_the_guest": 3}}}}, "HSE06": {"moments_and_shares": "Hirshfeld's and Voronoi's, in our DFT code", "nearest_atoms_of_the_replaced_atom_Å": {"Al": [1.88, 1.88], "Ga": [1.93]}, "by_charge": {"+1": {"nearest_atoms_Å": {"Al": [1.93, 1.93, 1.95], "Ga": [2.07]}, "guest_off_its_site_Å": 0.03, "largest_move_of_a_host_atom_Å": 0.1, "the_cell's_moment_μB": 0, "highest_filled_orbital": {"eV": -0.2, "percent_on_the_guest": 0}, "lowest_empty_orbital": {"eV": 5.77, "percent_on_the_guest": 10}}, "-1": {"nearest_atoms_Å": {"Al": [1.76, 1.81, 1.84], "N": [2.57]}, "guest_off_its_site_Å": 0.83, "largest_move_of_a_host_atom_Å": 0.23, "the_cell's_moment_μB": 0, "highest_filled_orbital": {"eV": 2.94, "percent_on_the_guest": 13}, "lowest_empty_orbital": {"eV": 6.02, "percent_on_the_guest": 3}}}}, "DD-RSH-CAM": {"moments_and_shares": "Hirshfeld's and Voronoi's, in our DFT code", "nearest_atoms_of_the_replaced_atom_Å": {"Al": [1.88, 1.88, 1.89], "Ga": [1.93]}, "by_charge": {"+1": {"nearest_atoms_Å": {"Al": [1.92, 1.92, 1.94], "Ga": [2.06]}, "guest_off_its_site_Å": 0.03, "largest_move_of_a_host_atom_Å": 0.1, "the_cell's_moment_μB": 0, "highest_filled_orbital": {"eV": -0.21, "percent_on_the_guest": 0}, "lowest_empty_orbital": {"eV": 6.64, "percent_on_the_guest": 9}}, "-1": {"nearest_atoms_Å": {"Al": [1.75, 1.8, 1.83], "N": [2.57]}, "guest_off_its_site_Å": 0.82, "largest_move_of_a_host_atom_Å": 0.23, "the_cell's_moment_μB": 0, "highest_filled_orbital": {"eV": 3.23, "percent_on_the_guest": 12}, "lowest_empty_orbital": {"eV": 6.92, "percent_on_the_guest": 3}}}}}, "structure": {"host": {"relaxed_in": "r²SCAN", "relaxed_by": "our DFT code", "cell": {"a": 10.019, "b": 6.231, "c": 7.364, "beta": 132.87}, "sites": [["Ga", "2a", 0, 0, 0], ["Al", "2a", 0.0854, 0, 0.6667], ["Al", "2a", 0.5012, 0, 0.0005], ["Al", "2a", 0.5827, 0, 0.666], ["Al", "4b", 0.2511, 0.2502, 0.5008], ["Al", "4b", 0.3348, 0.2494, 0.1681], ["N", "2a", 0.3109, 0, 0.0007], ["N", "2a", 0.3929, 0, 0.6667], ["N", "2a", 0.8052, 0, 1], ["N", "2a", 0.8928, 0, 0.6602], ["N", "4b", 0.0613, 0.2506, 0.5008], ["N", "4b", 0.1471, 0.2548, 0.1709]], "starting_structure": "an ordered model of a disordered alloy, made by putting other elements into a structure from the Materials Project or the Crystallography Open Database and relaxing it with the learned potential PET-OMat"}, "defect_in_r²SCAN": {"supercell_vectors_Å": [[-5.009, -6.231, -5.396], [5.009, -6.231, 5.396], [-5.01, -6.231, 5.398]], "the_16_nearest_atoms_from_the_guest_by_charge_Å": {"+1, not settled": [["Al", -0.64, 1.55, -0.95], ["Al", -0.64, -0.04, 1.82], ["Al", 1.94, -0.05, -0.02], ["Ga", -0.66, -1.68, -0.98], ["N", 2.4, 1.51, -0.93], ["N", 0.0, 1.51, 2.61], ["N", -0.01, 3.02, 0.0], ["N", 2.46, -0.05, 1.77], ["N", -2.52, 1.5, -0.92], ["N", -2.52, -0.04, 1.76], ["N", 2.46, -1.6, -0.92], ["N", -0.04, -1.6, 2.65], ["N", -0.04, 1.5, -2.72], ["Al", -3.16, -0.04, -0.02], ["N", -2.58, -1.59, -0.92], ["N", -0.01, -3.18, 0.0]], "0, not settled": [["Al", 1.78, -0.34, -0.21], ["Al", -0.81, -0.35, 1.6], ["Al", -0.81, 1.2, -1.13], ["Ga", -0.92, -1.96, -1.18], ["N", -0.21, 1.2, 2.46], ["N", -0.22, 2.73, -0.22], ["N", 2.25, 1.19, -1.16], ["N", 2.31, -0.39, 1.58], ["N", -0.23, -1.93, 2.44], ["N", -2.7, -0.38, 1.54], ["N", -0.23, 1.16, -2.92], ["N", -2.71, 1.16, -1.13], ["N", 2.27, -1.92, -1.13], ["Al", 1.69, 1.18, 2.46], ["Al", 1.68, 2.74, -0.25], ["Al", -0.83, 2.74, 1.56]], "-1, not settled": [["Al", 1.64, -0.54, -0.36], ["Al", -1.02, -0.57, 1.39], ["Al", -1.04, 0.84, -1.27], ["N", -0.46, 0.99, 2.33], ["N", -0.47, 2.5, -0.41], ["N", 2.14, -0.62, 1.45], ["N", 2.08, 0.98, -1.36], ["Ga", -1.21, -2.02, -1.31], ["Al", 1.45, 0.94, 2.28], ["Al", 1.43, 2.5, -0.43], ["Al", -1.06, 2.51, 1.38], ["N", -0.45, -2.14, 2.27], ["N", 2.06, -2.13, -1.29], ["N", -0.45, 0.93, -3.09], ["N", -2.93, -0.59, 1.38], ["N", -2.97, 0.96, -1.31]]}}}, "notes": {"on all the methods": ["Charges from +1 to −3 were calculated, in a supercell of 64 atoms whose images lie 9.6 Å apart. There, at one mean-value k-point, away from Γ, VASP relaxed 83 defect structures with PBEsol, and then, with r²SCAN, the best at each charge that the defect held. A relaxation stops, often at its first step in the second functional, once it is predicted to gain under 4 meV more in the first or 8 meV in the second (16 after its first step), and that gain is counted. One that runs out of steps may have up to 50 meV left. The size correction (after Kumagai and Oba) uses a static permittivity of 8.0 to 9.3 by axis. Of the structures in PBEsol, 8 began from random distortions on the reported site, at charges of +1 and −1. Where PBEsol left other forms near the best there, the lowest few were relaxed in r²SCAN too. Last, five in PBEsol began from the best structure of a nearby charge. That stage found no clearly lower state that is counted. Each of three sites of N had its own search through the charges. The numbers here are for the site N6, on which the defect costs least in r²SCAN, to within 0.05 eV, at a charge of 0. Of the six sites that N has, only three were calculated.", "The levels on the other sites are only for information, and are from r²SCAN's energies in the first supercell, counted from HSE06's valence-band top. On N3 it costs 0.02 eV more in mid-gap, and has (+1/0) at 4.27 eV; (0/−1) unsettled at 4.92 eV. On N5 it costs 0.04 eV more in mid-gap, and has (+1/−1) unsettled at 5.09 eV. So a lower state on another site may have been missed.", "Only the nearest neighbours are listed, so longer bonds may be left out.", "An element's sites are numbered in the order in which the structure lists them.", "Every value leaves out spin–orbit coupling, which in r²SCAN hardly changes the host's gap.", "The host was relaxed with its symmetry kept. On a coarser k-mesh that both codes took, VASP's gap with the supercell's PAW files differs from our DFT code's in HSE06 by −0.008 eV (−0.2%), and in DD-RSH-CAM by −0.045 eV (−0.7%). The conduction-band bottom is set by our DFT code's gap, so depths below it from VASP's cells would change by as much against VASP's own.", "DD-RSH-CAM's share of exact exchange comes from the electronic permittivity in r²SCAN, and wasn't made self-consistent. Fitted to the screening in the random-phase approximation on r²SCAN's bands, its inverse range is 1.44 Å⁻¹.", "The search can still miss a lower structure. In 91 settled defects of a random sample, twelve further random starting structures at each charge that they held lowered the least energy at some Fermi level by over 0.1 eV in 11, in r²SCAN's first supercell. The median of those falls was 0.4 eV (17% of the gap), and the largest 1.9 eV. Counting unstable charges too, 27 of 424 states fell by over 0.1 eV. This record's values include no such further random structures.", "To scale any error here, 0.1 eV is 1.9% of this crystal's gap in HSE06. The tests and other runs of ours that the methods' notes cite mostly used earlier builds of the programs."], "on r²SCAN": ["Aligned by the mean electrostatic potential, HSE06's valence-band top lies 0.63 eV below r²SCAN's, and its conduction-band bottom 0.11 eV above r²SCAN's, whose gap is 4.48 eV with the supercell's settings. Unless it is said below, a deep level stays put while those edges move, so its depth changes by that edge's shift.", "With r²SCAN, VASP also relaxed the states that are stable or nearly so in a larger supercell, of 128 atoms whose images lie 11.8 Å apart, and corrected them likewise. That changed their energies by +0.03 eV at +1, 0.00 eV at 0 with the electron trapped and +0.07 eV at −1. The results include those changes, while the structures and the relaxation that follows a capture are the first cell's. Any other charge takes the change of the nearest one that was repeated without a trapped carrier. Counting from the valence-band top, the first cell alone gave (+1/0) at 4.19 eV; (0/−1) unsettled at 4.94 eV. Not all of that is settled.", "The charges' crossing (+1/−1) lies 4.59 eV above the valence-band top.", "At a charge of +1, it has 3 Al at 1.93 Å and 1 Ga at 2.06 Å, where N had 3 Al at 1.89 Å and 1 Ga at 1.94 Å. At a charge of −1, it has 3 Al at 1.76 to 1.84 Å, where N had 3 Al at 1.89 Å and 1 Ga at 1.94 Å (of which 1 Ga is now 2.70 Å away), and lies 0.8 Å off the site. At a charge of 0 the defect has the localised electron. 43% of its orbital is on one Ga, with 16% on one O and 26% in all on three N nearby. The Ga's 3 bonds to N, of 1.91 Å, lengthen by 0.07 Å, and its bond to O, of 2.06 Å, lengthens by 0.41 Å.", "These energies put the crystal 2 meV per atom above its competing phases of other formulas, which is within the functional's error, so it is taken as level with them, which narrows the chemical potentials' range or fixes them.", "The following capture's numbers are only for information, and aren't settled, since the energy of one of its two charges isn't. At a charge of 0 the defect can capture a hole from the valence-band top, which frees 4.16 eV. The atoms then move, by 2.2 amu^½ Å in mass-weighted distance, and give 1.45 eV to phonons, so the emission peaks at 2.72 eV. Of that relaxation, 0.24 eV is the correction for the cell's size, mostly for the ions' polarisation beyond it. The motion and its forces are only those within the cell. By the forces that set off that motion, the phonons' mean energy is 61 meV, and so the Huang–Rhys factor is 24. That makes the band 0.70 eV wide at half its height in the cold, and 0.77 eV at 300 K. The two states' parabolas cross 1.3 eV up, which is the classical barrier to capture without light. Any error in HSE06's gap passes into these energies.", "At a charge of 0 the electron is loosely trapped. In our tests such ones came out up to 1.1 eV deeper than in HSE06, so that charge's energy and levels aren't settled.", "These numbers aren't settled, and are only for information. The charges that came out stable are +1, 0 and −1. With the Fermi level at the valence-band top, the formation energy came out at 2.16 eV at a charge of 0. A localised carrier's energy is from an orbital of the distorted cell without it, and moves with its band edge from r²SCAN to HSE06. Counted from the valence-band top, the runs put the level (+1/0) at 4.16 eV and the level (0/−1) at 5.01 eV.", "With the Fermi level at the valence-band top, the formation energy is 19.37 eV at a charge of −3. By these runs that charge is never stable, and in a larger cell the defect may not keep it.", "N₂ and O₂ are taken as no richer than at 1000 K and 1 bar, and all else is at 0 K. With the Fermi level less than 2.00 eV above the valence-band top its energy is below zero, so it would form until it had pushed the Fermi level back.", "HSE06 often makes so wide a gap too narrow, by a few tenths of an eV or, in the widest, by over 2 eV, so levels may lie further from one edge or both than is given, and one just inside the true gap may be missed. The edges' error also passes into the formation energies of charged states, and of those with a shallow or localised carrier.", "The chemical potentials rest on energies at 0 K in r²SCAN, by our DFT code, of the elements, the host and any competing phases, each relaxed within its symmetry and searched for lower magnetic states in small cells. Those phases were picked from lists of known and predicted crystals by earlier calculations and learned potentials' estimates, so one may have been missed. Unmeasured cells that seem to be only the host with a little of the guest weren't counted."], "on HSE06": ["Our DFT code then relaxed the perfect cell and six of the defect's structures in HSE06, on the same lattice. The perfect cell's atoms moved by up to 0.01 Å, which gained 0.01 eV, and the defect's structures were given the same moves beforehand. The valence-band top and the gap of 5.23 eV are HSE06's by our DFT code for the crystal's own cell, whose atoms were relaxed likewise, but on a k-mesh and with its symmetry kept. That hardly changed the gap.", "At each structure's end our DFT code searched for a lower electronic state, with the net spin free. The atoms were held in that search, so it can miss a state that is lower only once they have moved. For the states that count it found none more than 0.03 eV lower.", "With r²SCAN, VASP also relaxed the states that are stable or nearly so in a larger supercell, of 128 atoms whose images lie 11.8 Å apart, and corrected them likewise. That changed their energies by +0.03 eV at +1, 0.00 eV at 0 and +0.07 eV at −1. HSE06 wasn't run in that cell, and its energies at those charges are given the same changes. Any other charge takes the change of the nearest one that was repeated without a trapped carrier. Where its own electron is spread and not trapped, that state takes the change of the one without it.", "As the Fermi level rises through the gap, the defect's charge goes from +1 to −1. (+1/−1) lies 4.54 eV above the valence-band top and 0.69 eV below the conduction-band bottom. It takes more than one electron at once (negative U), and there the charge 0 lies 0.14 eV higher.", "Counting from the valence-band top, the study from r²SCAN's energies, in the same gap, has (+1/0) at 4.16 eV; (0/−1) unsettled at 5.01 eV. That study's energy at a charge of 0 isn't plain r²SCAN's, whose self-interaction tends to spread a carrier. The trapped electron's energy is taken from its orbital, as calculated in the same structure without that carrier. Not all of that study's levels are settled.", "At a charge of +1, it has 3 Al at 1.93 Å and 1 Ga at 2.07 Å, where N had 3 Al at 1.89 Å and 1 Ga at 1.93 Å. At a charge of −1, it has 3 Al at 1.76 to 1.84 Å, where N had 3 Al at 1.89 Å and 1 Ga at 1.93 Å (of which 1 Ga is now 2.69 Å away), and lies 0.8 Å off the site.", "The defect's own relaxation in HSE06 gained 0.00 eV at +1, 0.01 eV at 0, 0.01 eV at −1, 0.01 eV at −2 and 0.02 eV at −3. With self-interaction taken out, the study in r²SCAN traps an electron 1.07 eV from the conduction-band bottom, at a charge of 0. Methods can differ by half an eV or more on such a carrier, even on one structure.", "The following capture's numbers are only for information, and aren't settled, since one of its two states isn't counted as stable. At a charge of −1 the defect can capture a hole from the valence-band top, which frees 4.39 eV. Of that relaxation, 0.23 eV is the correction for the cell's size, mostly for the ions' polarisation beyond it. The motion and its forces are only those within the cell. By the forces that set off that motion, the phonons' mean energy is 63 meV, and so the Huang–Rhys factor is 20. That makes the band 0.67 eV wide at half its height in the cold, and 0.73 eV at 300 K. The two states' parabolas cross 1.9 eV up, which is the classical barrier to capture without light. Any error in HSE06's gap passes into these energies. This capture is at the level (0/−1), 4.39 eV above the valence-band top and 0.84 eV below the conduction-band bottom. That isn't among the levels above, since the state at a charge of 0 misses being stable by 0.14 eV where it comes nearest. In that state, with one unpaired electron and 47% of the atoms' spin on one Ga and one O, it has 3 Al at 1.83 Å, where N had 3 Al at 1.89 Å and 1 Ga at 1.93 Å (of which 1 Ga is now 2.48 Å away), and lies 0.5 Å off the site.", "HSE06 often makes so wide a gap too narrow, by a few tenths of an eV or, in the widest, by over 2 eV, so levels may lie further from one edge or both than is given, and one just inside the true gap may be missed."], "on DD-RSH-CAM": ["Our DFT code then relaxed the perfect cell and six of the defect's structures in DD-RSH-CAM, on the same lattice. The perfect cell's atoms moved by up to 0.01 Å, which gained 0.00 eV, and the defect's structures were given the same moves beforehand. The valence-band top and the gap of 5.99 eV are DD-RSH-CAM's by our DFT code for the crystal's own cell, whose atoms were relaxed likewise, but on a k-mesh and with its symmetry kept. That hardly changed the gap. DD-RSH-CAM's share of exact exchange falls from 100% at short range to 23% at long range, which is the inverse of the crystal's electronic permittivity, and is half way between at 0.3 Å.", "At each structure's end our DFT code searched for a lower electronic state, with the net spin free. The atoms were held in that search, so it can miss a state that is lower only once they have moved. For the states that count it found none more than 0.03 eV lower.", "With r²SCAN, VASP also relaxed the states that are stable or nearly so in a larger supercell, of 128 atoms whose images lie 11.8 Å apart, and corrected them likewise. That changed their energies by +0.03 eV at +1, 0.00 eV at 0 and +0.07 eV at −1. DD-RSH-CAM wasn't run in that cell, and its energies at those charges are given the same changes. Any other charge takes the change of the nearest one that was repeated without a trapped carrier. Where its own electron is spread and not trapped, that state takes the change of the one without it.", "As the Fermi level rises through the gap, the defect's charge goes from +1 to −1. (+1/−1) lies 5.15 eV above the valence-band top and 0.83 eV below the conduction-band bottom. It takes more than one electron at once (negative U), and there the charge 0 lies 0.12 eV higher.", "Counting from the valence-band top, the study from r²SCAN's energies, in HSE06's gap of 5.2 eV, has (+1/0) at 4.16 eV; (0/−1) unsettled at 5.01 eV. That puts (+1/0) 1.07 eV below HSE06's conduction-band bottom. That study's energy at a charge of 0 isn't plain r²SCAN's, whose self-interaction tends to spread a carrier. The trapped electron's energy is taken from its orbital, as calculated in the same structure without that carrier. Not all of that study's levels are settled.", "At a charge of +1, it has 3 Al at 1.93 Å and 1 Ga at 2.06 Å, where N had 3 Al at 1.89 Å and 1 Ga at 1.93 Å. At a charge of −1, it has 3 Al at 1.75 to 1.83 Å, where N had 3 Al at 1.89 Å and 1 Ga at 1.93 Å (of which 1 Ga is now 2.71 Å away), and lies 0.8 Å off the site.", "The defect's own relaxation in DD-RSH-CAM gained 0.00 eV at +1, 0.02 eV at 0, 0.01 eV at −1, 0.02 eV at −2 and 0.03 eV at −3. With self-interaction taken out, the study in r²SCAN traps an electron 1.07 eV from the conduction-band bottom, at a charge of 0. Methods can differ by half an eV or more on such a carrier, even on one structure.", "The following capture's numbers are only for information, and aren't settled, since one of its two states isn't counted as stable. At a charge of −1 the defect can capture a hole from the valence-band top, which frees 5.03 eV. The atoms then move, by 2.3 amu^½ Å in mass-weighted distance, and give 1.24 eV to phonons, so the emission peaks at 3.80 eV. Of that relaxation, 0.23 eV is the correction for the cell's size, mostly for the ions' polarisation beyond it. The motion and its forces are only those within the cell. By the forces that set off that motion, the phonons' mean energy is 64 meV, and so the Huang–Rhys factor is 19. That makes the band 0.66 eV wide at half its height in the cold, and 0.72 eV at 300 K. The two states' parabolas cross 2.9 eV up, which is the classical barrier to capture without light. Any error in DD-RSH-CAM's gap passes into these energies. This capture is at the level (0/−1), 5.03 eV above the valence-band top and 0.95 eV below the conduction-band bottom. That isn't among the levels above, since the state at a charge of 0 misses being stable by 0.12 eV where it comes nearest. In that state, with one unpaired electron and 47% of the atoms' spin on one Ga and one O, it has 3 Al at 1.81 to 1.84 Å, where N had 3 Al at 1.89 Å and 1 Ga at 1.93 Å (of which 1 Ga is now 2.48 Å away), and lies 0.5 Å off the site."]}, "run_times": ["HSE06 single point, with a search for lower states, in our DFT code (64 atoms): 20 s on one H200.", "HSE06 relaxation, with a search for lower states, in our DFT code (64 atoms): 13 s on one H200.", "HSE06 band edges of the host in our DFT code, 2 runs (16 atoms): 22 to 28 s each on 16 vCPUs (AMD EPYC).", "HSE06 relaxation of the host's own cell in our DFT code (16 atoms): 155 s on 8 vCPUs (Intel Xeon).", "HSE06 relaxation, with a search for lower states, in our DFT code, 6 runs (64 atoms): 139 to 751 s each on 8 vCPUs (AMD EPYC, Intel Xeon).", "DD-RSH-CAM single point, with a search for lower states, in our DFT code (64 atoms): 21 s on one H200.", "DD-RSH-CAM relaxation, with a search for lower states, in our DFT code (64 atoms): 15 s on one H200.", "DD-RSH-CAM band edges of the host in our DFT code, 2 runs (16 atoms): 36 to 39 s each on 16 vCPUs (AMD EPYC).", "DD-RSH-CAM relaxation of the host's own cell in our DFT code (16 atoms): 94 s on 8 vCPUs (AMD EPYC).", "DD-RSH-CAM relaxation, with a search for lower states, in our DFT code, 6 runs (64 atoms): 193 to 1,288 s each on 8 vCPUs (AMD EPYC, Intel Xeon).", "HSE06 single point, with a search for lower states, in our DFT code (64 atoms): 125 s on 8 vCPUs (AMD EPYC).", "DD-RSH-CAM single point, with a search for lower states, in our DFT code (64 atoms): 245 s on 8 vCPUs (AMD EPYC).", "HSE06 single point of a reference in our DFT code, 2 runs (2 atoms): 6 to 10 s each on 8 vCPUs (AMD EPYC).", "r²SCAN single point, with a search for lower states, in our DFT code, 4 runs (64 atoms): 38 to 256 s each on 8 vCPUs (Intel Xeon).", "r²SCAN single point of a reference in our DFT code, 2 runs (2 atoms): 3 to 9 s each on 8 vCPUs (AMD EPYC)."]}